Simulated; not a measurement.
{"material": "amorphous SiO₂/largely crystalline HfO₂ with an oxide layer of 75% Sr and 25% Tc", "family": "dipole layers between amorphous silica and largely crystalline hafnia", "design": {"dopant": "Tc", "codopant": "Sr", "share": 75}, "added_cations_1e14_per_cm2": {"Sr": 5.44, "Tc": 1.81}, "method": "Learned potentials made this structure. NEP89 quenched the two films, and PET-MAD relaxed them, and then, with every mass set to 25 u, melted the middle of the stack at 5000 K, held it at 3200 K for 4.5 ps, cooled it to 1400 K in 9 ps and then to 100 K, and relaxed it. r²SCAN at 500 eV (PAW, Γ point, dipole correction) then relaxed it for up to 12 steps, towards 0.12 eV/Å. Atoms tagged 0 stayed where the potentials put them, and those tagged 2 moved as one body. The undoped stacks' and crystalline oxides' values were calculated beforehand in the DFT code, with the same PAW files. A threshold shift is the vacuum step of a blank, which is the same stack with a layer of HfO₂, less this stack's. In trials with Tc alone, no chain of bonds joined the silica to the hafnia in 8 of 11 cells. The shift of such a cell is that of two separate faces with the oxide between them, and not of a bonded gate stack.", "check_against_measurements": "This method missed its check: for six elements, differences between mean shifts were 0.32 V off, where 0.25 was allowed and predicting no change gives 0.44. That supports a large change's direction, and not its size. The other quantities are unchecked. Measured with Sr alone, in other stacks: the most negative of five caps of unknown dose (Kirsch et al., Applied Physics Letters, 2008), whose shifts were 0.25 to 0.6 V in size (Sivasubramani et al., VLSI Symposium 2007). No measured shift was compared for Tc.", "limits": "There is no silicon channel, gate metal or fixed charge, and the layer was put at the interface by hand. The potentials have no explicit long-range electrostatics. PET-MAD's energies favour large dipoles more than r²SCAN's do, so it probably exaggerates differences between layers. The slab's free faces can set its gap. The melt's height is fixed by an assumed volume for each oxide, which the added thickness mostly repeats.", "note": "This is one small glass. Its step scatters from glass to glass by 0.6 to 1.2 V, depending on the layer, so only the mean of many is a prediction. A state's shares are as the DFT code divides it among the atoms, and another division would give other shares.", "zero_of_the_shifts": "The blank only adds HfO₂ to HfO₂, which should shift nothing, yet its vacuum step lies 0.26 ± 0.05 V from that of the stack with no layer, for an unknown cause. So the zero of these shifts is unsure by about that much, and those from the blank were mostly more negative than the measured ones.", "threshold_shift_of_all_cells_V": {"mean": -0.883, "standard_error": 0.09, "cells": 110, "mean_from_the_stack_with_no_layer": -0.602}, "r2SCAN": {"vacuum_step_hafnia_less_silica_eV": 0.028, "slab_gap_eV": 1.182, "highest_filled_state_shares": {"Si": 0.0, "O": 0.95, "Hf": 0.05, "Tc": 0.0, "Sr": 0.0}, "lowest_empty_state_shares": {"Si": 0.0, "O": 0.44, "Hf": 0.0, "Tc": 0.53, "Sr": 0.03}, "threshold_shift_V": -1.823, "largest_force_left_eV_per_angstrom": 0.32, "dopants": {"Sr": {"effective_coordination_number": 4.87, "oxygen_bond_angstrom": 2.507, "share_of_its_oxygens_on_Si": 0.46, "share_of_its_oxygens_on_Hf": 0.38}, "Tc": {"effective_coordination_number": 4.32, "oxygen_bond_angstrom": 1.763, "share_of_its_oxygens_on_Si": 0.11, "share_of_its_oxygens_on_Hf": 0.22}}, "Si_O_Si_bridges": 42, "oxygens_on_one_Si": 11, "O_O_bonds": 0}, "structure_from_the_learned_potentials": {"cell_angstrom": [10.5, 10.5, 30.0], "elements": "Si O O Si O O Si O O O O O O O O O O O Si Si O Si O O O O Si Si O O Si O O Si Si O Si O Si Si O O O O Si Si O O O O O O O Si Si O O O Si Si Si O O Si O O O Si O O O Si O O O O Hf O O O O Hf O O O O Hf O O O O O O Hf O Hf O O Hf O O O O Hf Hf Hf Hf Hf O Hf Hf Hf Hf O Hf Hf Hf O Hf O O O O Hf O Hf O O O O O O O O O O Hf O O Hf O Hf O O O Tc O O Tc Sr O O O O Sr O O Sr Sr Sr O Sr O O O", "tags": "001001101000110110010000100110111011001001111000011011011100100101110101111211211112112222121222212212221121211121221122111221112212122211222112111111111111111111111", "positions_angstrom": [[9.808, 4.388, 6.092], [6.827, 3.411, 7.886], [8.186, 2.134, 14.699], [0.954, 9.727, 6.54], [6.502, 7.398, 5.544], [4.759, 6.583, 10.025], [2.92, 4.442, 9.148], [2.878, 5.903, 8.448], [8.576, 7.474, 9.876], [0.759, 0.532, 5.554], [5.803, 4.938, 6.096], [9.678, 7.114, 7.548], [4.823, 5.298, 12.376], [4.475, 0.499, 11.475], [9.866, 4.404, 7.707], [3.092, 8.387, 9.25], [9.271, 9.264, 11.608], [4.779, 7.23, 7.381], [6.358, 0.833, 6.528], [8.681, 0.224, 11.227], [8.28, 4.0, 5.698], [10.03, 7.358, 5.984], [0.396, 3.266, 5.599], [7.738, 0.859, 7.426], [6.304, 4.361, 10.395], [0.888, 8.255, 5.858], [6.811, 3.658, 6.29], [9.738, 7.788, 10.992], [2.198, 9.814, 11.262], [4.859, 0.7, 7.244], [10.472, 3.472, 8.842], [2.859, 7.236, 11.67], [5.76, 2.667, 12.268], [3.263, 0.778, 7.678], [5.842, 3.384, 9.185], [2.884, 4.777, 10.753], [3.914, 7.117, 8.724], [10.159, 9.804, 7.562], [5.814, 1.359, 11.29], [6.037, 6.415, 6.739], [4.265, 3.652, 8.705], [3.279, 9.529, 17.273], [5.928, 1.874, 9.75], [1.568, 3.623, 8.817], [3.874, 6.001, 11.282], [0.844, 1.93, 6.404], [7.196, 6.24, 7.898], [6.655, 10.052, 5.547], [10.175, 5.834, 5.418], [2.18, 1.938, 11.565], [9.787, 3.257, 10.19], [2.39, 1.992, 6.967], [0.674, 7.972, 10.212], [2.951, 0.74, 10.913], [7.415, 8.677, 5.941], [9.94, 6.798, 12.197], [4.988, 1.074, 16.317], [3.095, 0.892, 9.268], [9.21, 0.554, 8.073], [8.287, 7.394, 8.316], [4.661, 10.386, 17.312], [6.299, 2.237, 5.683], [8.869, 8.301, 5.296], [2.191, 8.349, 10.621], [10.222, 1.77, 7.604], [0.237, 1.761, 14.409], [7.088, 0.353, 11.489], [6.144, 4.276, 12.05], [7.6, 8.695, 7.583], [9.083, 0.522, 9.672], [2.43, 9.941, 7.208], [9.177, 1.145, 13.956], [2.825, 2.775, 20.829], [10.166, 0.349, 16.983], [6.296, 5.44, 20.944], [6.315, 9.012, 24.692], [6.329, 4.213, 18.984], [2.831, 5.457, 21.015], [2.817, 9.014, 24.694], [9.784, 0.217, 21.037], [6.233, 4.114, 16.981], [9.849, 9.444, 19.46], [8.08, 5.45, 18.995], [4.562, 6.609, 22.69], [1.654, 6.798, 15.854], [6.044, 9.502, 17.348], [4.56, 2.611, 24.266], [9.813, 6.573, 24.651], [1.063, 9.334, 22.881], [2.813, 3.76, 24.704], [9.769, 2.751, 20.757], [6.311, 1.318, 24.637], [4.4, 3.062, 18.848], [2.814, 10.449, 23.161], [1.056, 1.363, 22.681], [6.315, 10.449, 23.164], [4.559, 1.358, 22.68], [2.472, 4.749, 17.136], [9.815, 10.453, 23.167], [9.815, 9.016, 24.699], [9.77, 5.433, 21.009], [4.564, 9.332, 22.875], [8.064, 1.362, 22.685], [4.565, 7.865, 24.271], [1.064, 1.673, 20.575], [8.042, 1.648, 20.507], [1.061, 2.611, 24.271], [2.735, 4.257, 19.324], [6.308, 3.76, 24.694], [1.05, 6.881, 20.591], [8.072, 6.769, 20.546], [9.82, 4.2, 19.272], [8.066, 7.865, 24.271], [2.776, 7.978, 20.838], [6.312, 5.2, 23.17], [2.812, 5.2, 23.176], [4.598, 6.823, 20.607], [6.297, 0.223, 20.981], [1.064, 7.867, 24.276], [9.812, 1.321, 24.641], [4.508, 5.612, 18.959], [8.119, 2.918, 18.788], [1.079, 3.033, 19.045], [9.814, 5.203, 23.177], [8.067, 6.611, 22.689], [2.736, 9.452, 19.408], [1.071, 0.239, 19.188], [6.374, 7.936, 20.868], [8.064, 4.085, 22.884], [8.068, 9.334, 22.878], [1.003, 5.545, 19.134], [2.814, 6.572, 24.647], [4.566, 8.289, 19.171], [2.809, 1.318, 24.632], [1.063, 4.087, 22.889], [6.317, 6.57, 24.641], [6.431, 9.344, 19.416], [8.101, 0.226, 19.051], [4.559, 4.082, 22.879], [8.062, 2.614, 24.271], [9.811, 3.762, 24.703], [4.546, 1.709, 20.518], [2.895, 0.238, 21.004], [1.06, 6.614, 22.693], [9.95, 5.88, 15.251], [0.814, 0.665, 15.75], [6.3, 2.754, 20.553], [1.51, 4.186, 14.67], [0.953, 5.155, 15.978], [0.638, 3.476, 12.162], [9.241, 10.169, 14.555], [4.585, 0.366, 18.942], [9.829, 7.997, 20.869], [1.514, 9.754, 15.126], [7.515, 1.108, 16.799], [9.323, 1.278, 12.321], [8.144, 8.247, 19.043], [7.923, 4.482, 15.237], [4.139, 3.19, 16.22], [10.356, 8.024, 14.144], [10.345, 4.244, 17.062], [3.742, 7.091, 17.137], [2.046, 1.619, 16.42], [7.282, 4.706, 13.03], [1.055, 8.281, 18.984]]}, "structure_after_r2SCAN": {"cell_angstrom": [10.5, 10.5, 30.0], "elements": "Si O O Si O O Si O O O O O O O O O O O Si Si O Si O O O O Si Si O O Si O O Si Si O Si O Si Si O O O O Si Si O O O O O O O Si Si O O O Si Si Si O O Si O O O Si O O O Si O O O O Hf O O O O Hf O O O O Hf O O O O O O Hf O Hf O O Hf O O O O Hf Hf Hf Hf Hf O Hf Hf Hf Hf O Hf Hf Hf O Hf O O O O Hf O Hf O O O O O O O O O O Hf O O Hf O Hf O O O Tc O O Tc Sr O O O O Sr O O Sr Sr Sr O Sr O O O", "tags": "001001101000110110010000100110111011001001111000011011011100100101110101111211211112112222121222212212221121211121221122111221112212122211222112111111111111111111111", "positions_angstrom": [[9.808, 4.388, 6.092], [6.827, 3.411, 7.886], [8.599, 1.838, 14.534], [0.954, 9.727, 6.54], [6.502, 7.398, 5.544], [4.769, 6.604, 10.022], [2.928, 4.447, 9.159], [2.878, 5.903, 8.448], [8.581, 7.416, 9.867], [0.759, 0.532, 5.554], [5.803, 4.938, 6.096], [9.678, 7.114, 7.548], [4.872, 5.375, 12.387], [4.54, 0.482, 11.486], [9.866, 4.404, 7.707], [3.08, 8.379, 9.252], [9.138, 9.227, 11.532], [4.779, 7.23, 7.381], [6.358, 0.833, 6.528], [8.729, 0.238, 11.202], [8.28, 4.0, 5.698], [10.03, 7.358, 5.984], [0.396, 3.266, 5.599], [7.738, 0.859, 7.426], [6.304, 4.369, 10.416], [0.888, 8.255, 5.858], [6.811, 3.658, 6.29], [9.712, 7.791, 10.998], [2.241, 9.845, 11.252], [4.859, 0.7, 7.244], [10.476, 3.504, 8.868], [2.861, 7.255, 11.675], [5.685, 2.715, 12.311], [3.263, 0.778, 7.678], [5.845, 3.398, 9.196], [2.927, 4.8, 10.76], [3.914, 7.117, 8.724], [10.159, 9.804, 7.562], [5.841, 1.407, 11.331], [6.037, 6.415, 6.739], [4.265, 3.652, 8.705], [3.795, 8.777, 16.706], [5.94, 1.9, 9.783], [1.573, 3.637, 8.827], [3.898, 6.036, 11.289], [0.844, 1.93, 6.404], [7.196, 6.24, 7.898], [6.655, 10.052, 5.547], [10.175, 5.834, 5.418], [2.297, 2.001, 11.488], [9.789, 3.31, 10.215], [2.39, 1.992, 6.967], [0.662, 8.02, 10.246], [3.018, 0.752, 10.903], [7.415, 8.677, 5.941], [9.924, 6.771, 12.17], [5.494, 0.366, 15.775], [3.156, 0.868, 9.262], [9.21, 0.554, 8.073], [8.287, 7.394, 8.316], [5.163, 9.657, 16.752], [6.299, 2.237, 5.683], [8.869, 8.301, 5.296], [2.188, 8.378, 10.627], [10.222, 1.77, 7.604], [0.696, 1.434, 14.269], [7.185, 0.528, 11.588], [6.159, 4.308, 12.079], [7.6, 8.695, 7.583], [9.065, 0.54, 9.648], [2.43, 9.941, 7.208], [9.658, 0.931, 13.789], [3.32, 2.052, 20.311], [10.82, -0.641, 16.597], [6.804, 4.73, 20.374], [6.812, 8.296, 24.16], [6.778, 3.538, 18.524], [3.317, 4.752, 20.51], [3.314, 8.299, 24.162], [10.276, -0.483, 20.503], [6.526, 3.757, 16.525], [10.345, 8.739, 18.935], [8.606, 4.764, 18.418], [5.059, 5.893, 22.158], [2.091, 6.172, 15.603], [6.538, 8.746, 16.779], [5.057, 1.895, 23.734], [10.31, 5.857, 24.119], [1.561, 8.618, 22.349], [3.311, 3.044, 24.171], [10.247, 2.048, 20.21], [6.808, 0.602, 24.105], [4.934, 2.347, 18.36], [3.311, 9.733, 22.628], [1.553, 0.648, 22.149], [6.813, 9.734, 22.632], [5.057, 0.643, 22.148], [3.037, 4.005, 16.673], [10.312, 9.737, 22.635], [10.312, 8.301, 24.166], [10.257, 4.725, 20.469], [5.062, 8.616, 22.343], [8.561, 0.646, 22.152], [5.062, 7.149, 23.738], [1.557, 0.964, 20.055], [8.525, 0.944, 19.987], [1.558, 1.895, 23.739], [3.246, 3.529, 18.845], [6.806, 3.044, 24.161], [1.543, 6.172, 20.065], [8.58, 6.068, 20.002], [10.321, 3.499, 18.76], [8.564, 7.15, 23.739], [3.27, 7.275, 20.289], [6.809, 4.484, 22.638], [3.31, 4.485, 22.644], [5.074, 6.137, 20.098], [6.786, -0.494, 20.442], [1.562, 7.152, 23.744], [10.309, 0.605, 24.109], [4.949, 4.91, 18.495], [8.56, 2.228, 18.228], [1.568, 2.319, 18.509], [10.311, 4.487, 22.645], [8.564, 5.896, 22.156], [3.227, 8.72, 18.845], [1.59, -0.472, 18.692], [6.882, 7.23, 20.334], [8.562, 3.37, 22.352], [8.565, 8.618, 22.346], [1.513, 4.819, 18.63], [3.311, 5.856, 24.115], [5.08, 7.566, 18.631], [3.307, 0.602, 24.1], [1.56, 3.371, 22.357], [6.814, 5.854, 24.109], [6.923, 8.628, 18.888], [8.589, -0.479, 18.524], [5.056, 3.367, 22.346], [8.559, 1.898, 23.738], [10.308, 3.046, 24.171], [5.049, 0.971, 19.992], [3.43, -0.492, 20.448], [1.557, 5.898, 22.161], [10.727, 4.937, 14.352], [1.268, 0.002, 15.321], [6.797, 2.042, 20.075], [2.436, 3.589, 14.241], [1.626, 4.46, 15.512], [0.751, 3.539, 12.176], [9.752, 9.919, 14.346], [5.119, -0.362, 18.374], [10.312, 7.289, 20.338], [1.961, 9.242, 14.431], [7.976, 0.389, 16.346], [9.649, 1.167, 12.178], [8.643, 7.535, 18.479], [8.409, 4.136, 15.132], [4.664, 2.507, 15.543], [10.744, 7.418, 14.202], [10.884, 3.671, 16.523], [4.572, 6.321, 16.56], [2.542, 0.868, 16.022], [7.316, 4.65, 13.073], [1.528, 7.57, 18.454]]}, "run_times": ["melt and quench of 2 cells with the learned potential PET-MAD, 64 runs (165 atoms): 2,570 to 5,866 s each on 4 vCPUs (AMD EPYC, Intel Xeon).", "r²SCAN relaxation, 127 runs (165 atoms): 171 to 1,228 s each on 16 vCPUs (AMD EPYC, Intel Xeon).", "HSE06 single point, 4 runs (165 atoms): 699 to 2,235 s each on 16 vCPUs (AMD EPYC, Intel Xeon)."]}